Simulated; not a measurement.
{"material": "amorphous SiO₂/largely crystalline HfO₂ with an oxide layer of 75% Ba and 25% B", "family": "dipole layers between amorphous silica and largely crystalline hafnia", "design": {"dopant": "B", "codopant": "Ba", "share": 75}, "added_cations_1e14_per_cm2": {"B": 1.81, "Ba": 5.44}, "method": "Learned potentials made this structure. NEP89 quenched the two films, and PET-MAD relaxed them, and then, with every mass set to 25 u, melted the middle of the stack at 5000 K, held it at 3200 K for 4.5 ps, cooled it to 1400 K in 9 ps and then to 100 K, and relaxed it. r²SCAN at 500 eV (PAW, Γ point, dipole correction) then relaxed it for up to 12 steps, towards 0.12 eV/Å. Atoms tagged 0 stayed where the potentials put them, and those tagged 2 moved as one body. The undoped stacks' and crystalline oxides' values were calculated beforehand in the DFT code, with the same PAW files. A threshold shift is the vacuum step of a blank, which is the same stack with a layer of HfO₂, less this stack's.", "check_against_measurements": "This method missed its check: for six elements, differences between mean shifts were 0.32 V off, where 0.25 was allowed and predicting no change gives 0.44. That supports a large change's direction, and not its size. The other quantities are unchecked. No measured shift was compared for B. No measured shift was compared for Ba.", "limits": "There is no silicon channel, gate metal or fixed charge, and the layer was put at the interface by hand. The potentials have no explicit long-range electrostatics. PET-MAD's energies favour large dipoles more than r²SCAN's do, so it probably exaggerates differences between layers. The slab's free faces can set its gap. The melt's height is fixed by an assumed volume for each oxide, which the added thickness mostly repeats.", "note": "This is one small glass. Its step scatters from glass to glass by 0.6 to 1.2 V, depending on the layer, so only the mean of many is a prediction. A state's shares are as the DFT code divides it among the atoms, and another division would give other shares.", "zero_of_the_shifts": "The blank only adds HfO₂ to HfO₂, which should shift nothing, yet its vacuum step lies 0.26 ± 0.05 V from that of the stack with no layer, for an unknown cause. So the zero of these shifts is unsure by about that much, and those from the blank were mostly more negative than the measured ones.", "threshold_shift_of_all_cells_V": {"mean": -1.201, "standard_error": 0.093, "cells": 127, "mean_from_the_stack_with_no_layer": -0.94}, "r2SCAN": {"vacuum_step_hafnia_less_silica_eV": -1.725, "slab_gap_eV": 3.735, "highest_filled_state_shares": {"Si": 0.02, "O": 0.93, "Hf": 0.01, "Ba": 0.05, "B": 0.0}, "lowest_empty_state_shares": {"Si": 0.0, "O": 0.41, "Hf": 0.59, "Ba": 0.0, "B": 0.0}, "threshold_shift_V": -0.053, "largest_force_left_eV_per_angstrom": 0.251, "dopants": {"B": {"effective_coordination_number": 2.95, "oxygen_bond_angstrom": 1.376, "share_of_its_oxygens_on_Si": 0.33, "share_of_its_oxygens_on_Hf": 0.5}, "Ba": {"effective_coordination_number": 5.19, "oxygen_bond_angstrom": 2.677, "share_of_its_oxygens_on_Si": 0.52, "share_of_its_oxygens_on_Hf": 0.48}}, "Si_O_Si_bridges": 42, "oxygens_on_one_Si": 12, "O_O_bonds": 0}, "structure_from_the_learned_potentials": {"cell_angstrom": [10.5, 10.5, 30.0], "elements": "Si O O Si O O O O O O O O O O Si O O O O Si O Si O Si O O O Si O O Si O Si Si O O O O O Si O O Si Si Si Si Si O O O O O O Si Si O O O Si Si Si Si O O O O O O Si Si O O O O O Hf O O Hf Hf O O O Hf Hf O Hf O Hf O O Hf O O O O O O O O O O Hf Hf O Hf O Hf Hf Hf O O Hf O O O O O O O O Hf O O O O O O Hf O O Hf O Hf Hf O Hf O Hf Hf Hf O O O O O O Ba B O O Ba O O O B Ba Ba Ba Ba O", "tags": "01100000110010110111111101010010011001101110101111100110110000110000011012222112121222122211122222122121112111112111221112112121122211112221212211111111111111111", "positions_angstrom": [[5.218, 5.362, 8.226], [0.758, 6.417, 12.438], [8.177, 3.766, 9.531], [4.324, 3.213, 6.337], [1.137, 1.319, 6.152], [6.629, 0.207, 6.355], [0.399, 10.289, 8.307], [4.559, 6.758, 7.667], [2.524, 5.449, 9.562], [9.721, 1.172, 12.88], [2.836, 3.386, 5.695], [2.194, 7.564, 6.882], [0.667, 8.141, 10.292], [7.838, 1.337, 8.472], [1.937, 3.889, 9.342], [9.486, 6.005, 10.324], [4.456, 1.588, 6.465], [6.795, 7.9, 10.983], [4.09, 7.291, 10.774], [8.152, 1.067, 12.561], [5.211, 5.293, 9.828], [4.156, 10.064, 9.577], [3.367, 0.869, 10.055], [4.259, 2.182, 10.535], [0.028, 6.51, 5.734], [8.901, 9.272, 9.818], [10.154, 7.907, 7.888], [10.397, 7.009, 11.266], [5.563, 3.87, 5.46], [4.366, 4.037, 7.759], [0.508, 1.242, 13.969], [4.326, 9.26, 6.514], [7.028, 4.199, 6.162], [9.499, 4.719, 9.332], [9.202, 7.9, 12.015], [3.38, 8.829, 8.879], [7.637, 2.713, 6.371], [4.92, 9.666, 10.946], [10.251, 1.565, 15.382], [1.472, 2.885, 6.431], [1.629, 2.333, 13.636], [5.041, 8.166, 13.02], [5.253, 8.165, 11.436], [0.607, 7.782, 6.564], [3.53, 6.615, 16.583], [0.201, 0.11, 6.685], [8.141, 8.813, 11.19], [3.841, 5.099, 12.095], [7.197, 1.693, 13.723], [4.649, 2.138, 12.06], [1.238, 10.298, 13.971], [1.792, 2.91, 8.023], [9.182, 0.542, 6.374], [3.795, 5.701, 10.628], [7.366, 2.336, 9.694], [9.522, 5.233, 7.784], [5.722, 2.496, 9.741], [3.056, 3.234, 10.287], [10.381, 8.952, 9.12], [7.81, 1.194, 6.87], [5.103, 0.162, 6.907], [3.623, 8.076, 7.453], [0.366, 3.938, 9.774], [7.808, 1.903, 11.197], [5.194, 0.178, 8.514], [0.514, 9.245, 5.85], [6.644, 5.122, 7.457], [0.252, 3.848, 5.958], [9.777, 5.136, 6.196], [5.317, 7.571, 14.514], [1.716, 4.148, 18.841], [8.309, 4.967, 5.475], [0.168, 4.533, 20.921], [5.442, 8.424, 22.715], [5.443, 5.705, 22.53], [1.945, 6.959, 24.112], [1.944, 5.706, 22.53], [5.95, 4.619, 18.579], [9.228, 6.286, 20.387], [5.44, 1.704, 24.104], [7.226, 9.955, 20.832], [3.69, 0.411, 24.468], [7.255, 1.773, 16.152], [7.191, 9.542, 23.001], [0.192, 4.297, 23.018], [1.939, 3.179, 22.722], [9.019, 0.808, 16.703], [7.188, 2.851, 24.538], [8.938, 1.704, 24.106], [8.941, 3.182, 22.725], [8.938, 4.95, 19.003], [2.057, 5.421, 20.356], [8.336, 0.031, 18.604], [7.191, 8.106, 24.534], [1.935, 0.456, 22.517], [8.946, 5.71, 22.536], [8.938, 0.457, 22.517], [1.944, 8.426, 22.714], [9.035, 2.725, 17.81], [0.189, 2.851, 24.539], [5.44, 0.453, 22.516], [6.943, 7.035, 20.103], [3.691, 4.294, 23.01], [1.948, 0.243, 20.332], [0.497, 1.446, 19.554], [5.483, 5.591, 20.317], [3.693, 8.108, 24.533], [3.67, 8.328, 18.874], [7.416, 3.298, 19.172], [0.337, 8.087, 17.954], [10.116, 6.914, 16.587], [6.107, 1.872, 19.288], [5.442, 6.958, 24.113], [0.662, 6.819, 19.836], [3.805, 4.422, 20.89], [6.273, 6.298, 14.563], [7.188, 0.409, 24.473], [3.695, 5.662, 24.485], [8.097, 9.87, 15.463], [9.118, 7.949, 19.194], [3.66, 6.787, 20.092], [3.692, 9.542, 22.997], [7.052, 4.393, 20.91], [1.974, 9.409, 18.866], [7.192, 5.663, 24.491], [2.334, 7.46, 17.37], [8.942, 8.429, 22.723], [0.147, 9.789, 20.939], [9.118, 0.494, 20.393], [5.442, 3.178, 22.719], [0.2, 5.663, 24.494], [1.938, 1.704, 24.105], [5.913, 8.937, 15.217], [5.193, 0.5, 20.366], [7.263, 8.782, 19.02], [10.345, 9.728, 17.023], [0.193, 9.544, 22.999], [0.187, 0.409, 24.474], [8.944, 6.961, 24.119], [10.424, 3.327, 19.194], [7.191, 4.296, 23.016], [8.807, 2.433, 20.374], [3.689, 2.852, 24.534], [0.196, 8.107, 24.532], [3.494, 1.435, 19.835], [5.264, 2.342, 14.98], [3.266, 5.075, 16.319], [10.256, 8.419, 14.472], [7.101, 9.088, 15.912], [3.802, 7.326, 15.106], [3.672, 9.571, 20.883], [6.059, 4.09, 12.826], [4.735, 7.1, 17.585], [5.315, 9.566, 18.889], [7.255, 8.347, 17.069], [6.539, 1.898, 15.019], [7.797, 5.822, 16.68], [2.057, 4.747, 13.866], [4.03, 3.023, 17.615], [3.745, 0.462, 13.642], [7.746, 10.028, 12.19]]}, "structure_after_r2SCAN": {"cell_angstrom": [10.5, 10.5, 30.0], "elements": "Si O O Si O O O O O O O O O O Si O O O O Si O Si O Si O O O Si O O Si O Si Si O O O O O Si O O Si Si Si Si Si O O O O O O Si Si O O O Si Si Si Si O O O O O O Si Si O O O O O Hf O O Hf Hf O O O Hf Hf O Hf O Hf O O Hf O O O O O O O O O O Hf Hf O Hf O Hf Hf Hf O O Hf O O O O O O O O Hf O O O O O O Hf O O Hf O Hf Hf O Hf O Hf Hf Hf O O O O O O Ba B O O Ba O O O B Ba Ba Ba Ba O", "tags": "01100000110010110111111101010010011001101110101111100110110000110000011012222112121222122211122222122121112111112111221112112121122211112221212211111111111111111", "positions_angstrom": [[5.218, 5.362, 8.226], [0.807, 6.353, 12.343], [8.183, 3.75, 9.516], [4.324, 3.213, 6.337], [1.137, 1.319, 6.152], [6.629, 0.207, 6.355], [0.399, 10.289, 8.307], [4.559, 6.758, 7.667], [2.536, 5.411, 9.605], [9.949, 1.116, 12.512], [2.836, 3.386, 5.695], [2.194, 7.564, 6.882], [0.691, 8.124, 10.259], [7.838, 1.337, 8.472], [1.943, 3.862, 9.362], [9.495, 5.996, 10.274], [4.456, 1.588, 6.465], [6.856, 7.882, 10.864], [4.115, 7.227, 10.821], [8.346, 1.02, 12.462], [5.222, 5.265, 9.823], [4.172, 10.044, 9.585], [3.393, 0.834, 10.096], [4.281, 2.156, 10.553], [0.028, 6.51, 5.734], [8.922, 9.285, 9.811], [10.154, 7.907, 7.888], [10.43, 6.973, 11.192], [5.563, 3.87, 5.46], [4.366, 4.037, 7.759], [0.783, 0.949, 13.506], [4.326, 9.26, 6.514], [7.028, 4.199, 6.162], [9.502, 4.691, 9.317], [9.247, 7.855, 11.979], [3.38, 8.829, 8.879], [7.637, 2.713, 6.371], [4.944, 9.596, 10.947], [10.575, 0.692, 14.963], [1.472, 2.885, 6.431], [1.756, 2.198, 13.576], [5.291, 8.068, 12.996], [5.332, 8.085, 11.385], [0.607, 7.782, 6.564], [4.133, 5.914, 16.335], [0.201, 0.11, 6.685], [8.187, 8.78, 11.169], [3.856, 5.016, 12.127], [7.665, 1.605, 13.822], [4.684, 2.052, 12.078], [1.584, 10.089, 13.172], [1.792, 2.91, 8.023], [9.182, 0.542, 6.374], [3.827, 5.629, 10.664], [7.364, 2.335, 9.699], [9.522, 5.233, 7.784], [5.723, 2.476, 9.748], [3.062, 3.189, 10.301], [10.381, 8.952, 9.12], [7.81, 1.194, 6.87], [5.103, 0.162, 6.907], [3.623, 8.076, 7.453], [0.366, 3.912, 9.78], [7.805, 1.886, 11.201], [5.194, 0.178, 8.514], [0.514, 9.245, 5.85], [6.644, 5.122, 7.457], [0.252, 3.848, 5.958], [9.777, 5.136, 6.196], [5.638, 7.351, 14.421], [2.321, 3.475, 18.544], [8.309, 4.967, 5.475], [0.755, 3.799, 20.629], [6.033, 7.624, 22.414], [6.034, 4.906, 22.23], [2.537, 6.16, 23.812], [2.536, 4.906, 22.23], [6.563, 3.906, 18.263], [9.755, 5.485, 20.053], [6.031, 0.904, 23.803], [7.835, 9.176, 20.564], [4.282, -0.388, 24.168], [7.74, 1.474, 16.26], [7.782, 8.742, 22.7], [0.784, 3.497, 22.718], [2.531, 2.38, 22.421], [9.549, 0.16, 16.497], [7.78, 2.052, 24.238], [9.53, 0.905, 23.806], [9.533, 2.383, 22.425], [9.539, 4.179, 18.632], [2.643, 4.744, 20.071], [8.915, -0.7, 18.374], [7.782, 7.306, 24.234], [2.527, -0.344, 22.217], [9.537, 4.911, 22.236], [9.53, -0.342, 22.217], [2.535, 7.627, 22.414], [9.836, 1.952, 17.498], [0.781, 2.051, 24.239], [6.032, -0.346, 22.216], [7.582, 6.274, 19.869], [4.283, 3.494, 22.71], [2.527, -0.564, 20.045], [1.115, 0.728, 19.403], [6.107, 4.798, 20.039], [4.285, 7.308, 24.233], [4.274, 7.57, 18.641], [8.021, 2.525, 18.703], [0.934, 7.353, 17.627], [10.823, 6.312, 16.103], [6.689, 1.155, 19.091], [6.034, 6.158, 23.813], [1.196, 6.112, 19.586], [4.392, 3.663, 20.571], [6.706, 6.174, 14.398], [7.78, -0.39, 24.173], [4.286, 4.863, 24.185], [8.358, 9.475, 15.307], [9.642, 7.042, 18.668], [4.285, 6.05, 19.872], [4.284, 8.743, 22.696], [7.676, 3.616, 20.572], [2.59, 8.67, 18.506], [7.784, 4.863, 24.19], [2.91, 6.502, 17.285], [9.534, 7.629, 22.422], [0.716, 8.99, 20.619], [9.717, -0.204, 20.136], [6.034, 2.379, 22.419], [0.791, 4.864, 24.193], [2.53, 0.904, 23.805], [6.123, 8.656, 15.294], [5.778, -0.248, 20.09], [7.863, 8.043, 18.778], [10.904, 9.073, 16.793], [0.785, 8.745, 22.698], [0.778, -0.39, 24.174], [9.536, 6.162, 23.818], [11.065, 2.593, 18.941], [7.783, 3.497, 22.715], [9.367, 1.718, 20.007], [4.281, 2.052, 24.234], [0.788, 7.308, 24.232], [4.068, 0.648, 19.586], [5.658, 1.744, 15.08], [4.051, 4.408, 15.832], [10.688, 8.269, 14.218], [7.412, 8.652, 15.795], [4.168, 6.889, 14.988], [4.246, 8.773, 20.589], [5.838, 3.869, 13.306], [5.352, 6.386, 17.324], [5.923, 8.812, 18.644], [7.742, 7.766, 16.793], [6.996, 1.534, 15.109], [8.383, 5.353, 16.351], [1.985, 4.635, 13.854], [4.555, 2.349, 17.469], [4.035, 0.159, 13.49], [7.817, 10.0, 12.172]]}, "run_times": ["melt and quench of 2 cells with the learned potential PET-MAD, 64 runs (161 atoms): 2,412 to 5,776 s each on 4 vCPUs (AMD EPYC, Intel Xeon).", "r²SCAN relaxation, 127 runs (161 atoms): 145 to 1,361 s each on 16 vCPUs (AMD EPYC, Intel Xeon).", "HSE06 single point, 4 runs (161 atoms): 415 to 1,049 s each on 16 vCPUs (AMD EPYC, Intel Xeon)."]}